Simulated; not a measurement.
{"property": "XPS core-level shifts at a defect", "host": "cuprite Cu₂O", "formula": "Cu2O", "space_group": "Pn-3m", "defect": "Cl on a site of O next to Na on a site of Cu", "symbol": "Cl_O–Na_Cu(+1)", "charge": 1, "series": ["Core-level shifts of Cl in cuprite Cu₂O", "Core-level shifts of Na in cuprite Cu₂O", "Core-level shifts of the host's atoms around a guest on a site of O next to Na on a site of Cu in cuprite Cu₂O"], "method": "Every value is calculated by DFT, and not measured, in the plane-wave PAW program VASP 6.6.1. The cell has 120 sites, on a lattice from r²SCAN in our DFT code, with one mean-value k-point, a cutoff of 410 eV, a finer grid for the density than usual and the PAW files Cl_GW, Cu, Na_pv and O. The start is the lowest state of this charge in an earlier search of many sites, shapes and spins, in r²SCAN and HSE06. Its relaxation is in the meta-GGA r²SCAN, as a closed shell. That state's bonds, charges and core levels are used to choose at most three atoms, within 5.5 Å of the defect. On that structure, r²SCAN, the screened hybrid HSE06 and the GGA PBEsol give each one's binding energy as the difference of two total energies (ΔSCF), without and with a whole core hole. Its electron leaves the cell, the valence electrons relax, and the atoms and the other core electrons are held. The hole has no spin, and there is no spin–orbit coupling. Such an energy holds a constant of the PAW file, so only its shift is given, from a reference in the same supercell. Our own code aligns each cell with the perfect one by its far atoms' core levels, and takes out the potential of a charged defect's images, as Kumagai and Oba's point charges (Phys. Rev. B 89, 195205) in the crystal's calculated static permittivity. Bader charges are from critic2, with the smooth valence density summed in the whole density's basins, so they can differ from all-electron ones. The warm-ups start from neutral atoms' density, which in a charged cell draws a harmless warning from VASP's mixer (BRMIX).", "definitions": "A positive shift is to a higher binding energy. It's that between two peaks of one sample, with one Fermi level, in the limit of few defects. A defect that moves the Fermi level also moves all the peaks together, which isn't counted. A charged defect's own potential is counted, with no screening by free carriers or by a nearby defect of the other sign. The initial-state part is from the Kohn–Sham core level in the ground state, and the screening part is the rest, which is negative where the electrons screen the hole better than at the reference. The final state is the one that an SCF with a closed shell reached, and there are no satellites, widths or intensities. Few atoms lie beside a dilute defect, so a shift doesn't show that its peak could be seen. A small v is a vacancy.", "lab_check": "This method missed its lab check, whose mark was a mean miss of 25%. On 36 shifts of a host's atom with one or two known bonds changed, r²SCAN's mean miss was 0.63 eV, or 56% of the measured shifts' mean size (59% in HSE06 and 52% in PBEsol). Of the 34 that were measured at 0.3 eV or more, it gave 33 the right sign and 1 almost no shift, but it gave the smaller shift of Si–H in silicon the wrong sign. All are lines of O, C, Si, Ge or As, so no metal's line was checked, and none was measured at a lone defect in a bulk crystal. They are of the same bond at a surface, at an interface or in a film, where its strain, screening and charge differ. Our shift was too large in 13 of the 14 where our defect was charged (mostly O–H), and too small in 15 of the 22 where it was neutral. On 6 shifts between two forms of a guest, mostly in heavily doped or implanted samples, r²SCAN's mean miss was 2.55 eV (89%), with every sign right. Most of that miss is from two shifts in SiO₂ between forms of opposite charge, which it made about 2.5 times too large.", "known_error": "In our tests in r²SCAN, a cell about twice as large moved 35 shifts at 16 charged defects by a mean 0.02 eV (1.5% of their mean size) and at most 0.08, and 12 shifts at 6 neutral ones by a mean 0.04 eV (6%) and at most 0.15, at a deep defect in silicon. A cutoff of 600 eV with harder PAW files for the light elements moved 20 shifts by a mean 0.01 eV (0.7%). Like atoms' core levels in the perfect cells differ by up to 0.04 eV, and mostly by under 0.01, so a shift of under 0.1 eV means little. Searching 61 defects again, with three times the random moves, found a lower state at 7 of their 183 stable charges (4%).", "lines": [{"line": "Cl 2p", "atom": "Cl1", "which": "the defect's own Cl", "neighbours_in_r²SCAN": "3 Cu at 2.11 to 2.18 Å and 1 Na at 2.51 Å", "Bader_charge_in_r²SCAN_e": -0.57, "against": "the line of Cl_O(+1) in the same crystal", "shift_eV": {"r²SCAN": -0.68, "HSE06": -0.76, "PBEsol": -0.66}, "agreement_between_methods": "The three methods agree on the sign. They span 0.10 eV, or 14% of their mean size.", "parts_in_r²SCAN_eV": {"initial_state": -0.8, "screening": 0.12}, "alignment_and_images_included_in_r²SCAN_eV": -0.08, "reference_sites_in_r²SCAN": [{"neighbours": "4 Cu at 2.13 Å", "Bader_charge_e": -0.55}]}, {"line": "Na 1s", "atom": "Na2", "which": "the defect's own Na", "neighbours_in_r²SCAN": "3 O at 2.14 to 2.32 Å, 1 Cl at 2.51 Å and 2 Cu at 2.61 to 2.67 Å", "Bader_charge_in_r²SCAN_e": 0.84, "against": "the line of Na_Cu(0) in the same crystal", "shift_eV": {"r²SCAN": 0.66, "HSE06": 0.57, "PBEsol": 0.65}, "agreement_between_methods": "The three methods agree on the sign. They span 0.09 eV, or 14% of their mean size.", "parts_in_r²SCAN_eV": {"initial_state": 0.63, "screening": 0.03}, "alignment_and_images_included_in_r²SCAN_eV": 0.49, "reference_sites_in_r²SCAN": [{"neighbours": "2 O at 2.10 Å", "Bader_charge_e": 0.84}]}, {"line": "Cu 2p", "atom": "Cu9", "which": "the Cu whose bonds the defect changes most, or one of several such, which is on or near a site of its own, 2.6 Å from the nearest part of the defect", "neighbours_in_r²SCAN": "2 O at 1.98 to 1.99 Å and 4 Cu at 2.38 to 2.58 Å", "Bader_charge_in_r²SCAN_e": 0.45, "against": "the line of Cu in the perfect crystal", "shift_eV": {"r²SCAN": 0.27, "HSE06": 0.33, "PBEsol": 0.27}, "agreement_between_methods": "The three methods agree on the sign. They span 0.06 eV, or 21% of their mean size.", "parts_in_r²SCAN_eV": {"initial_state": -0.17, "screening": 0.44}, "alignment_and_images_included_in_r²SCAN_eV": 0.43, "reference_sites_in_r²SCAN": [{"neighbours": "2 O at 1.84 Å", "Bader_charge_e": 0.55}]}], "structure_in_r²SCAN": {"shape": "One Cl lies on a 4-fold site of O, with 3 Cu at 2.11 to 2.18 Å and 1 Na at 2.51 Å. One Na lies between the sites, with 3 O at 2.14 to 2.32 Å, 1 Cl at 2.51 Å and 2 Cu at 2.61 to 2.67 Å. A 2-fold site of Cu is empty, 1.69 Å from the Cl and 1.37 Å from the Na. Those two atoms are 2.51 Å apart. Of the host's other atoms, these have drawn together: Cu–Cu from 3.00 to 2.38 Å.", "largest_force_eV_per_Å": 0.04, "triplet_above_the_closed_shell_at_this_structure_and_k_point_eV": 0.99, "nearest_and_most_shifted_atoms": {"columns": "atom, x, y and z (Å from the defect's middle), Bader charge (e), and initial-state shift (eV; Cl 2p, Cu 2p, Na 1s and O 1s) from its own site in the perfect crystal, or for one of the defect's own atoms from its reference", "rows": ["Cl1 0.724 -0.308 1.097 -0.57 -0.80", "Na2 -0.444 -0.212 -1.120 +0.84 +0.63", "O3 -1.482 1.654 -1.009 -1.12 -0.55", "Cu4 2.013 0.754 2.395 +0.51 +0.74", "Cu5 -0.421 -1.640 2.314 +0.51 +0.73", "Cu6 2.099 -1.738 0.193 +0.49 +0.58", "O7 0.744 -0.559 -3.027 -1.13 +0.34", "O8 -1.226 -2.397 -1.007 -1.13 +0.42", "Cu9 -0.169 -2.290 -2.682 +0.45 -0.17", "Cu10 -2.669 0.841 -2.163 +0.51 +0.31", "Cu11 2.076 0.496 -2.264 +0.53 +0.37", "Cu12 -2.577 -1.741 0.100 +0.53 +0.39", "Cu13 -0.443 2.714 -2.062 +0.54 +0.32", "Cu14 -0.263 2.707 2.215 +0.57 +0.28", "Cu15 -2.480 0.521 2.214 +0.57 +0.32", "Cu16 1.937 2.698 0.033 +0.57 +0.29", "Cu17 -0.289 -3.600 0.028 +0.55 +0.60", "Cu18 3.930 -1.613 2.162 +0.56 +0.68", "Cu19 1.795 -3.680 2.126 +0.55 +0.61", "Cu20 -2.287 -3.582 -1.977 +0.55 +0.60", "Cu21 1.829 -3.818 -2.224 +0.56 +0.59", "Cu22 -0.291 -3.923 -4.402 +0.57 +0.78"]}, "references": {"Cl_O(+1)": "One Cl lies on a 4-fold site of O, with 4 Cu at 2.13 Å.", "Na_Cu(0)": "One Na lies on a 2-fold site of Cu, with 2 O at 2.10 Å."}, "primitive_cell_Å": ["4.2470 0.0000 0.0000", "0.0000 4.2470 0.0000", "0.0000 0.0000 4.2470"], "supercell_matrix": [[-2, 1, 2], [2, -2, 1], [2, 1, 2]], "nearest_image_Å": 12.7}, "run_times": ["r²SCAN relaxation in VASP, with core levels and a triplet's single point, 3 runs (120 atoms): 814 to 3,375 s each on 16 vCPUs (AMD EPYC, Intel Xeon).", "r²SCAN relaxation of the perfect cell in VASP, with core levels (120 atoms): 454 s on 16 vCPUs (AMD EPYC).", "r²SCAN single point in VASP, and its Bader charges in critic2, 4 runs (120 atoms): 353 to 504 s each on 16 vCPUs (AMD EPYC, Intel Xeon).", "r²SCAN single points without a core hole and with each, in VASP, from a semilocal warm-up, 5 runs (120 atoms): 505 to 1,060 s each on 16 vCPUs (AMD EPYC, Intel Xeon).", "HSE06 single point without a core hole, in VASP, from a semilocal warm-up, 4 runs (120 atoms): 1,612 to 2,066 s each on 16 vCPUs (AMD EPYC, Intel Xeon).", "HSE06 single point with a core hole, in VASP, from a semilocal warm-up, 7 runs (120 atoms): 1,105 to 2,310 s each on 16 vCPUs (AMD EPYC, Intel Xeon).", "PBEsol single points without a core hole and with each, in VASP, from a semilocal warm-up, 5 runs (120 atoms): 308 to 818 s each on 16 vCPUs (AMD EPYC, Intel Xeon).", "PBEsol single point without a core hole, in VASP, from a semilocal warm-up (120 atoms): 175 s on 16 vCPUs (AMD EPYC)."]}